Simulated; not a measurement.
{"formula": "CaIrAl4", "space_group": "Pmma", "property": "orbital make-up of the electronic states", "method": {"name": "r²SCAN, with Löwdin's projections of the states", "program": "our DFT code", "known_error": "In our tests on 61 crystals, our DFT code and VASP agreed within 0.05 eV on a centre and 1 point on a share nine times in ten, but another choice of orbitals often changes a share by 10 to 60% of itself, and typically moves a centre by 0.1 eV, or by 0.3 for an early metal's d and 0.7 for a metal's p."}, "notes": ["Our DFT code projects the states on free atoms' orbitals, made orthogonal by Löwdin's method, and our own script averages over energy, so counts and shares are approximate.", "A shell's centre is the mean energy of the middle 80% of its filled states, over all its element's atoms, and its marks are the means around their 10% and 90% points. Its count includes its share of the bonds, so a formally empty shell has one too.", "Energies are from the Fermi level, and states are counted down to −12 eV, or −17 for Al 3p. A shell may have gaps between its marks, so its centre is a mean and needn't be a level. Weight in a distant band can pull a mark far out, and the centre too.", "Densities of states are of both spins, and are converged to about 5%, except beside narrow peaks and in dips. Those at the Fermi level are averaged over about 0.1 eV, so beside a steep edge they take in its tail.", "The rest of the states lies in shells that aren't named, such as most elements' outer s, or in no orbital, as between the atoms. Most metals' empty p shells aren't projected on, so their neighbours' counts and shares take in part of that weight.", "The empty d shell of Ca is projected on for the shares, and not for the counts.", "The d shell of Ca is wide enough to take in part of the neighbours' states, so its weight at the Fermi level can be too high.", "These states are calculated without spin–orbit coupling, which would split Ir 5d."], "structure": {"cell": {"a": 7.913, "b": 4.061, "c": 6.953}, "sites": [["Ca", "2e", 0.25, 0, 0.3853], ["Ir", "2e", 0.25, 0, 0.8103], ["Al", "2a", 0, 0, 0], ["Al", "2f", 0.25, 0.5, 0.0473], ["Al", "4j", 0.0664, 0.5, 0.6987]], "relaxed_in": "r²SCAN", "starting_structure": "a calculated one from the Open Quantum Materials Database"}, "values": {"filled_shells": {"Ir 5d": {"electrons_per_atom": 8.3, "centre_eV": -3.47, "lower_mark_eV": -5.3, "upper_mark_eV": -1.4}, "Al 3p": {"electrons_per_atom": 2.3, "centre_eV": -3.26, "lower_mark_eV": -7.4, "upper_mark_eV": -0.6}}, "states_at_the_fermi_level_per_eV_per_atom": 0.24, "mean_states_per_eV_per_atom_in_ranges_from_the_fermi_level": {"−1.5 to 0 eV": 0.47, "−0.3 to 0 eV": 0.33, "0 to 0.3 eV": 0.19, "0 to 1.5 eV": 0.19}, "shares_at_the_fermi_level_percent": {"Al 3p": 61, "Ir 5d": 14, "Ca 3d": 13, "the rest": 11}, "states_at_the_fermi_level_per_eV_per_atom_of_its_element": {"Ca 3d": 0.2, "Ir 5d": 0.21, "Al 3p": 0.22}}, "ground_state": {"method": "r²SCAN", "program": "our DFT code", "energy_above_hull_meV_per_atom": 39, "magnetic_order": "none"}, "notes_on_the_results": {"notes": ["Within 1.5 eV of the Fermi level the density of states, per eV and atom and averaged over about 0.1 eV, is highest (0.67) at −1.05 eV. Within 1.5 eV of the Fermi level it is lowest (0.063) at +1.00 eV."]}, "run_times": {"this_property": ["Our DFT code, r²SCAN single point with density of states, 2 runs (12 atoms, 225 k-points, 1,440-point k-mesh for the density of states): 20 to 23 s each on 16 vCPUs (AMD EPYC).", "Of these, the runs added for the analysis of the shells (methods run: r²SCAN) used 6.1 vCPU-minutes.", "Of these, the runs added for the analysis of the Fermi level (methods run: r²SCAN) used 5.3 vCPU-minutes.", "A calculation may also rest on runs that weren't added for it."]}}